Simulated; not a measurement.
{"formula": "TaSb2", "space_group": "C2/m", "property": "electron–phonon coupling and superconductivity", "method": {"name": "An attempt at harmonic phonons and their coupling to the electrons by linear response in r²SCAN, without spin–orbit coupling, and then at the isotropic Eliashberg equations, with an assumed μ* of 0.13, the conventional value (arXiv:cond-mat/9604124), which we take at the phonons' root mean square energy", "program": "dft"}, "notes": ["The DFT code relaxed the crystal again in r²SCAN, where its volume is the same. Linear response gave its harmonic phonons and their coupling to the electrons, on a mesh that stands for a supercell 11 Å wide. The electrons' smearing of 0.4 eV, with which the phonons were calculated, can hide a weak charge-density wave. For the sums over the Fermi surface, the phonons and their coupling were interpolated onto a much denser mesh.", "Spin–orbit coupling is left out, which may matter with Ta."], "caution": "Some of these results are doubtful; see the notes after them.", "values": {"electron_phonon_coupling_lambda": null, "superconducting_temperature_K": null}, "structure": {"cell": {"a": 10.271, "b": 3.69, "c": 8.356, "beta": 120.48}, "sites": [["Ta", "4i", 0.151, 0, 0.1893], ["Sb", "4i", 0.1483, 0, 0.5347], ["Sb", "4i", 0.4048, 0, 0.11]], "relaxed_in": "r²SCAN", "starting_structure": "a calculated one from the Materials Project"}, "measured": ["The measured Sommerfeld coefficient is 1.2 mJ/K² per mole of formula units, below 10 K, from the heat capacity, on a single crystal (Fujii et al., arXiv:2312.11007, 2023).", "A measured coefficient includes the enhancement of the electrons' mass by phonons and by spin fluctuations."], "ground_state": {"method": "r²SCAN", "program": "dft", "energy_above_hull_meV_per_atom": 0, "magnetic_order": "none"}, "notes_on_the_results": {"notes": ["No value is given. It is a semimetal or a poor metal, with a plasma energy of 1.4 eV in r²SCAN, whose few carriers depend too much on the functional and the mesh.", "The run's numbers follow all the same. They may be far off.", "Coupling: λ = 0.10, with 0.11 states per eV per atom at r²SCAN's Fermi level. The phonons that couple have a logarithmic mean of 13.3 meV and a root mean square of 16.1 meV, so λ⟨ω²⟩ = 25 meV². That product goes inversely as the mass of the atoms that move, so it weighs light atoms most, and compares the strength of scattering only between crystals of like masses. The highest phonon is 27.7 meV.", "Phonons under 15.5 meV give half of λ. By wavevector, the 14% of the zone that couples most strongly gives half. The three lowest of the 18 branches give 27%. By the atoms that move, Ta gives 0.03 and Sb gives 0.06.", "Transition: the isotropic Eliashberg equations give none down to 0.1 K with an assumed repulsion of μ* = 0.13, or even 0.10.", "The coupling makes the electrons 1 + λ = 1.10 times as heavy, and with that their heat capacity over the temperature is γ = 0.86 mJ/(mol K²) per formula unit. The bands alone give a plasma energy of E = 1.4 eV and a Fermi speed of v = 0.40 × 10⁶ m/s, in the mean over directions. With no isotropic transition, no gap, penetration depth or coherence length is given.", "With an eighth of the points on the mesh for the Fermi surface, λ comes out within 1%. The full mesh's density of states is within 3% of the converged one. The phonons' own mesh wasn't refined. At q = (0, 0, 0.5), q = (0.5, 0.5, 0), q = (0.5, 0.5, 0.5), q = (0.5, 0.5, −0.5) and q = (1, 0, 0) in the reciprocal axes of the cell that is given, where a distortion would double the primitive cell, the phonons are merely interpolated, so an instability there could be missed."], "on_the_method": {"known_error": "In our tests on 39 superconductors it gave 0.3 to 5.5 times the measured transition temperature, and typically 1.3 times, on 20 its λ was typically 1.5 times the value inferred from experiment, and a few metals that hardly superconduct, or don't, got transitions of up to 12 K. Those runs had passed the checks that this one failed."}}, "run_times": {"this_property": ["r²SCAN single point, 2 runs (6 atoms): 13 s (72 k-points) and 24 s (756 k-points) on 4 vCPUs (Intel Xeon).", "r²SCAN relaxation (6 atoms, 300 k-points, 2 steps): 11 s on 4 vCPUs (Intel Xeon 6975P-C).", "r²SCAN DFPT electron–phonon coupling with its ground state, Boltzmann resistivity and Eliashberg equations (6 atoms, 324 k-points, 12-point q-mesh, 6,144-point fine k- and q-mesh): 73 min on 60 vCPUs (Intel Xeon).", "Together these used 73 vCPU-hours."]}}